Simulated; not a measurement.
{"formula": "Rb2HgTcCl6", "space_group": "C2/m", "property": "Bader charges", "method": {"name": "r²SCAN+rVV10, with Bader's analysis of the density", "program": "our DFT code", "known_error": "In our tests on over 100 crystals, our DFT code's and VASP's mean charges of an element differed by 0.01 e in the median, and by about 0.3 e at most, in perchlorates, where our DFT code's match a calculation with all the electrons."}, "notes": ["A Bader charge is not an oxidation state: in a salt it's usually smaller, and in an alloy it also counts how the atoms share the space.", "Our own script averages the atoms' charges, and gives any maximum of the density on a bond between two like atoms of a non-metal or metalloid to those atoms.", "The values leave out spin–orbit coupling.", "The remaining notes are on the crystal's structure and ground state.", "Without a U, the gap in r²SCAN+rVV10 of a compound with moments on an open d shell can be several times too narrow.", "r²SCAN+rVV10 can choose the wrong magnetic order, or give one to a crystal that really has none."], "values": {"mean_charges_e": {"Rb": 0.88, "Hg": 0.02, "Tc": 1.72, "Cl": -0.58}, "mean_basin_volumes_Å3": {"Rb": 27.3, "Hg": 45.6, "Tc": 12.3, "Cl": 30.1}}, "structure": {"cell": {"a": 11.982, "b": 6.923, "c": 9.422, "beta": 112.54}, "sites": [["Rb", "4i", 0.2899, 0, 0.3515], ["Hg", "2a", 0, 0, 0], ["Tc", "2c", 0, 0, 0.5], ["Cl", "4i", 0.2072, 0, 0.6621], ["Cl", "8j", 0.0355, 0.2415, 0.345]], "relaxed_in": "r²SCAN+rVV10", "starting_structure": "a calculated one from the Open Quantum Materials Database"}, "ground_state": {"method": "r²SCAN+rVV10", "program": "our DFT code", "energy_above_hull_meV_per_atom": 121, "magnetic_order": "antiferromagnetic"}, "notes_on_the_results": {"notes": ["The basins leave out 19% of the cell, where the density is under 0.001 electrons per bohr³.", "The remaining notes are on the crystal's structure and ground state.", "The crystal's relaxation began in space group R-3 with 10 atoms in the primitive cell, and didn't keep that symmetry."]}, "run_times": {"this_property": ["Our DFT code, r²SCAN+rVV10 single point with Bader charges (20 atoms, 64 k-points, spin-polarised): 62 s on 16 vCPUs (Intel Xeon)."]}}